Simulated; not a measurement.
{"formula": "La2GaSb", "space_group": "Cmcm", "property": "Mössbauer parameters", "of": {"nucleus": "121Sb"}, "method": {"name": "r²SCAN+rVV10", "program": "dft", "known_error": "In our tests its isomer shifts missed 16 measured ones by 0.5 mm/s on average, and its quadrupole couplings missed 83 measured ones of various elements, three of them Sb's, by 10% in the median."}, "notes": ["The parameters are for atoms at rest. Velocities are for the γ ray of 37.13 keV. The coupling is eQVzz, for the ground level's tabulated quadrupole moment Q of −543 mb (Stone, IAEA, INDC(NDS)-0833, 2021).", "The isomer shift is against InSb, from the density at the nucleus by a straight line that is fitted to the measured shifts of 16 sites. In our tests that line put InSb itself at +0.47 mm/s, and not at zero. How well it ranks similar crystals hasn't been tested.", "Spin–orbit coupling is left out, which can move the gradients at and beside Sb. In our tests it moved some heavy elements' by next to nothing, and Bi's in Bi₂Se₃ by over half."], "structure": {"cell": {"a": 4.651, "b": 24.846, "c": 4.445}, "sites": [["La", "4c", 0, 0.0593, 0.25], ["La", "4c", 0, 0.3179, 0.25], ["Ga", "4c", 0, 0.4668, 0.25], ["Sb", "4c", 0, 0.1877, 0.25]], "relaxed_in": "r²SCAN+rVV10", "starting_structure": "a calculated one from the Alexandria database"}, "values": {"sites": {"Sb": {"isomer_shift_mm_per_s": 1.03, "quadrupole_coupling_mm_per_s": 0.16, "Vzz_1e21_V_per_m2": -0.36, "asymmetry": 0.54, "Vzz_axis": "along b (towards a neighbouring La)"}}}, "ground_state": {"method": "r²SCAN+rVV10", "program": "dft", "energy_above_hull_meV_per_atom": 54, "magnetic_order": "none"}, "notes_on_the_results": {"notes": ["By Löwdin's projections, Sb's valence shell holds 1.53 s and 3.88 p electrons, of which the p orbital along the axis of Vzz holds 1.29 electrons, and the two across it 1.29 each on average. These counts move charge from anions to cations, so they compare only between sites with like neighbours, and to about 0.03 electron. In our tests an imbalance of under 0.2 electron followed the gradient poorly. In a few test crystals an s electron was worth about −19 mm/s of shift, and a p electron +1."]}, "run_times": {"this_property": ["r²SCAN+rVV10 single point with electric field gradients, 2 runs (8 atoms): 16 s (720 k-points) and 31 s (1,620 k-points) on 16 vCPUs (AMD EPYC).", "r²SCAN+rVV10 single point (8 atoms, 336 k-points): 52 s on 4 vCPUs (AMD EPYC).", "Together these used 16 vCPU-minutes."]}}